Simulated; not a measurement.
{"formula": "SrZn3Sb3", "space_group": "R-3", "property": "Mössbauer parameters", "of": {"nucleus": "121Sb"}, "method": {"name": "r²SCAN+rVV10", "program": "dft", "known_error": "In our tests its isomer shifts missed 16 measured ones by 0.5 mm/s on average, and its quadrupole couplings missed 83 measured ones of various elements, three of them Sb's, by 10% in the median."}, "notes": ["The parameters are for atoms at rest. Velocities are for the γ ray of 37.13 keV. The coupling is eQVzz, for the ground level's tabulated quadrupole moment Q of −543 mb (Stone, IAEA, INDC(NDS)-0833, 2021).", "The isomer shift is against InSb, from the density at the nucleus by a straight line that is fitted to the measured shifts of 16 sites. In our tests that line put InSb itself at +0.47 mm/s, and not at zero. How well it ranks similar crystals hasn't been tested.", "Spin–orbit coupling is left out, which can move the gradients at and beside Sb. In our tests it moved some heavy elements' by next to nothing, and Bi's in Bi₂Se₃ by over half.", "Where the asymmetry is near 1, the signs and Vzz's axis say little."], "structure": {"cell": {"a": 7.494, "c": 23.733}, "sites": [["Sr", "6c", 0, 0, 0.1661], ["Zn", "18f", 0.0011, 0.3463, 0.6297], ["Sb", "18f", 0.0013, 0.3202, 0.411]], "relaxed_in": "r²SCAN+rVV10", "starting_structure": "a calculated one from the Alexandria database"}, "values": {"sites": {"Sb": {"isomer_shift_mm_per_s": 0.36, "quadrupole_coupling_mm_per_s": 4.73, "Vzz_1e21_V_per_m2": -10.8, "asymmetry": 0.86, "Vzz_axis": "at 55° to its shortest bond (to Zn)"}}}, "ground_state": {"method": "r²SCAN+rVV10", "program": "dft", "energy_above_hull_meV_per_atom": 71, "magnetic_order": "none"}, "notes_on_the_results": {"notes": ["By Löwdin's projections, Sb's valence shell holds 1.71 s and 4.25 p electrons, of which the p orbital along the axis of Vzz holds 1.49 electrons, and the two across it 1.38 each on average. These counts move charge from anions to cations, so they compare only between sites with like neighbours, and to about 0.03 electron. In our tests an imbalance of under 0.2 electron followed the gradient poorly. In a few test crystals an s electron was worth about −19 mm/s of shift, and a p electron +1."]}, "run_times": {"this_property": ["r²SCAN+rVV10 single point with electric field gradients, 2 runs (14 atoms): 20 s (245 k-points) and 57 s (648 k-points) on 16 vCPUs (Intel Xeon).", "r²SCAN+rVV10 single point (14 atoms, 245 k-points): 39 s on 16 vCPUs (Intel Xeon).", "Together these used 31 vCPU-minutes."]}}